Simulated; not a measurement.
{"formula": "Mg6PdAu3", "space_group": "P2_1/m", "property": "electric field gradients and quadrupole couplings", "method": {"name": "r²SCAN", "program": "dft", "known_error": "These runs use's own PAW data, which differ from the ground state's."}, "notes": ["The gradients are for atoms at rest. Vzz is the tensor's principal value of largest size. A coupling is the size of eQVzz/h, for the isotope's tabulated quadrupole moment Q (Stone, IAEA, INDC(NDS)-0833, 2021). A site's number counts its element's sites in the structure's order.", "Spin–orbit coupling is left out, which can move the gradients at and beside Au. In our tests it moved some heavy elements' by next to nothing, and Bi's in Bi₂Se₃ by over half."], "caution": "Some of these results are doubtful; see the notes after them.", "structure": {"cell": {"a": 7.939, "b": 4.683, "c": 10.085, "beta": 108.47}, "sites": [["Mg", "2e", 0.031, 0.25, 0.4136], ["Mg", "2e", 0.259, 0.25, 0.0001], ["Mg", "2e", 0.3539, 0.25, 0.3158], ["Mg", "2e", 0.4145, 0.25, 0.6183], ["Mg", "2e", 0.6551, 0.25, 0.1874], ["Mg", "2e", 0.8483, 0.25, 0.827], ["Pd", "2e", 0.5448, 0.25, 0.897], ["Au", "2e", 0.1298, 0.25, 0.7131], ["Au", "2e", 0.7255, 0.25, 0.5269], ["Au", "2e", 0.9702, 0.25, 0.1203]], "relaxed_in": "r²SCAN", "starting_structure": "a calculated one from the Alexandria database"}, "values": {"sites": {"Mg1": {"Vzz_1e21_V_per_m2": 0.72, "asymmetry": 0.04, "isotope": "25Mg", "quadrupole_coupling_size_MHz": 3.45, "highest_NQR_line_MHz": 1.03}, "Mg2": {"Vzz_1e21_V_per_m2": -0.2, "asymmetry": 0.7, "isotope": "25Mg", "quadrupole_coupling_size_MHz": 0.94, "highest_NQR_line_MHz": 0.261}, "Mg3": {"Vzz_1e21_V_per_m2": 0.06, "asymmetry": 0.52, "isotope": "25Mg", "quadrupole_coupling_size_MHz": 0.286, "highest_NQR_line_MHz": 0.082}, "Mg4": {"Vzz_1e21_V_per_m2": -0.56, "asymmetry": 0.35, "isotope": "25Mg", "quadrupole_coupling_size_MHz": 2.72, "highest_NQR_line_MHz": 0.797}, "Mg5": {"Vzz_1e21_V_per_m2": 0.7, "asymmetry": 0.39, "isotope": "25Mg", "quadrupole_coupling_size_MHz": 3.39, "highest_NQR_line_MHz": 0.988}, "Mg6": {"Vzz_1e21_V_per_m2": 0.46, "asymmetry": 0.91, "isotope": "25Mg", "quadrupole_coupling_size_MHz": 2.23, "highest_NQR_line_MHz": 0.598}, "Pd": {"Vzz_1e21_V_per_m2": null}, "Au1": {"Vzz_1e21_V_per_m2": 5.42, "asymmetry": 0.95, "Vzz_axis": "at 26° to its shortest bond (to Mg)", "isotope": "197Au", "quadrupole_coupling_size_MHz": 71.6, "highest_NQR_line_MHz": 40.8}, "Au2": {"Vzz_1e21_V_per_m2": 6.22, "asymmetry": 0.49, "Vzz_axis": "at 72° to its shortest bond (to Mg)", "isotope": "197Au", "quadrupole_coupling_size_MHz": 82.2, "highest_NQR_line_MHz": 42.7}, "Au3": {"Vzz_1e21_V_per_m2": -4.37, "asymmetry": 0.47, "Vzz_axis": "along a (towards a neighbouring Mg)", "isotope": "197Au", "quadrupole_coupling_size_MHz": 57.8, "highest_NQR_line_MHz": 30.0}}}, "ground_state": {"method": "r²SCAN", "program": "dft", "energy_above_hull_meV_per_atom": 43, "magnetic_order": "none"}, "notes_on_the_results": {"notes": ["In 10²¹ V/m², Vzz comes out as +0.69 (asymmetry 0.54) at Pd. That isn't given as a value, since it changes much with the k-points.", "At Au1, a coarser mesh of k-points changes the gradient by 14%.", "At Au3, a coarser mesh of k-points changes the gradient by 8%.", "By Löwdin's projections in the DFT code, Au1's d orbitals hold 9.84 electrons, and dxy + dx²−y² − (dxz + dyz)/2 − dz² is 0.00, with z along the axis of Vzz; Au2's d orbitals hold 9.82 electrons, and dxy + dx²−y² − (dxz + dyz)/2 − dz² is −0.01, with z along the axis of Vzz; Au3's d orbitals hold 9.83 electrons, and dxy + dx²−y² − (dxz + dyz)/2 − dz² is +0.01, with z along the axis of Vzz. These counts move charge from anions to cations, so they compare only between sites with like neighbours, and to about 0.03 electron. A positive imbalance makes Vzz more positive, but uneven p orbitals, which aren't counted, often outweigh it.", "The gradient at Au1, Au2 and Au3 is less sure than the known error says. Those of linear gold(I) were 11 to 38% too small, and those of square-planar gold(III) up to 1.9 mm/s off, most of all where the measured one is near zero.", "At Mg1, Mg2, Mg3, Mg4, Mg5 and Mg6, a coarser mesh of k-points may change the gradient by up to a quarter, or by 0.04 × 10²¹ V/m² where it is small.", "Where the asymmetry is near 1, Vzz's sign and axis say little."]}, "run_times": {"this_property": ["r²SCAN single point with electric field gradients (20 atoms, 540 k-points): 46 s on 16 vCPUs (Intel Xeon).", "r²SCAN single point with electric field gradients on a coarser k-mesh as a check (20 atoms, 270 k-points): 3.1 min on 4 vCPUs (Intel Xeon).", "r²SCAN single point (20 atoms, 270 k-points): 43 s on 16 vCPUs (Intel Xeon).", "Together these used 36 vCPU-minutes."]}}